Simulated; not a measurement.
{"film": "amorphous In₂O₃", "defect": "one H in an oxygen vacancy", "series": "Single H atoms in oxygen vacancies in amorphous In₂O₃, from site to site", "method": "Plane-wave PAW DFT in our DFT code, at the one k-point (¼, ¼, ¼) and at the film's own fixed lattice. r²SCAN found the structures, with the middle of a smooth cutoff at 330 eV in the searches and then at 540 eV. HSE06, DD-PBE0 and HISS are single points at those structures, at 510 eV. DD-PBE0 has 1/ε∞ = 0.243 of exact exchange, by the film's calculated ε∞, and HISS is a double range-separated hybrid. An even number of electrons was relaxed without spin, and then tested for a lower magnetic state in r²SCAN, but in the hybrids only at saddles with a narrow gap. \"HSE06, relaxed\" is no single point, but has each structure converged again in HSE06. At each charge DFT relaxed starting structures about the site, and for a full shell that stayed there a learned potential proposed more. The lowest form at the site was taken, which needn't be the lowest in the cell. Where hops were searched, it then settled, step by step, into any lower minimum that it reaches with its electrons kept, either over less than 0.2 eV or, if that minimum is no hop away, by a way no higher than its lowest hop. Values are for the settled form unless they say otherwise. Only forms with the H on metal were searched, and a hydroxyl beside trapped electrons may lie lower. Further electrons count as the defect's if a metal within 4.2 Å of the H has a good share of them, so their trap may be a new bond beside it. Some starts at −1 moved metals or an O by 1 to 3 Å to make room for one, and how fast such a form arises is unknown. The learned potential followed up only the first round of those starts, and only where that gave a new or lower form. A formation energy has the Fermi level at the conduction edge, counts O from ½O₂ and H from ½H₂ at rest, and has Kumagai and Oba's correction for a charge's images. A level (q/q′) is the Fermi level at which those charges tie. Levels are counted from the same method's conduction edge in the perfect cell, with its atoms at rest, so a negative one is in the gap and a positive one in the band. That edge is at Γ, from a 2×2×2 mesh. Electrons that spread over more than a quarter of the atoms are the band's, and give no value. Atoms' shares and charges, lengths and harmonic wavenumbers are r²SCAN's. A free energy adds the ideal gas and three modes for each atom that comes or goes, and no other change in the film's vibrations or edges. To see whether the glass itself had relaxed, each full shell's form was undone, with any missing O put back in the best of up to 25 holes. A form one hop away wasn't, and may include such a gain. It's the end of one of the lowest few hops, and others may end lower. In, Ga and Zn count as bonded to O within 2.65, 2.35 and 2.5 Å, and to H within 2.45, 2.2 and 2.25. A bond to O is broken or made if it passes that by 0.15 Å on both sides. Coordinates are in Å from the O, the vacant site, the H or the middle of two H.", "film's_making": "The film is modelled by 7 cubic, periodic and stoichiometric cells of 180 atoms, with no surface and no hydrogen of their own. A learned potential cooled each from a melt, at 30 K/ps from 1,900 to 700 K, at no pressure. Most compositions were cooled more slowly, but those like this one then tend to crystallise. 5 more of this film's cells were dropped for beginning to crystallise. r²SCAN relaxed the cells to zero pressure, though a cube keeps a shear stress of about 1 GPa, and aged them: it put a vacancy (neutral, and +2) or a proton at each O, or a hydride beside each metal atom, relaxed, undid that and relaxed again, and kept any form that was over 0.04 eV lower with no O–O or metal–metal bond. A wider search can still find lower ones. A sputtered or ALD film isn't made so, and its structure may differ.", "known_errors": "At 34 sites r²SCAN's search was repeated with twice the effort and another seed. Of their 60 forms, 49 kept their energy within 0.05 eV. Seven came out lower, by up to 0.4 eV (about 30% of r²SCAN's gap), and four higher, by up to 0.75. Forms in five compositions were relaxed again in cells eight times as large, in r²SCAN at the lower cutoff and with no new search. Some bare vacancies then gave their electrons to the band, and fell by 0.4 to 1.5 eV (30% of r²SCAN's gap or more), so the small cell can hold forms that a film wouldn't. They were all three neutral ones whose filled level lay within 0.3 eV of the conduction edge, three of 13 from there to 0.7, and seven of nine at +1 within 0.6, but none of 13 deeper forms. With electrons kept at the defect, 39 levels moved by 0.05 eV (root mean square; 4% of that gap), and 81 formation energies by 0.06, but 20 others, in which more than five atoms move over 0.5 Å, by 0.18 (15%). At the same structures, 16 r²SCAN levels differed in VASP by 0.04 eV, and 40 formation energies by 0.07 (root mean squares; 3 and 5% of the gap). From each method's conduction edge, 29 levels lay on average 0.57 eV higher in r²SCAN than in the RPA with G₀W₀'s edge, and 0.40 higher in HSE06 (19 and 14% of G₀W₀'s gap). DD-PBE0's and HISS's differed from the RPA's by 2 and 5% of it (root mean squares), though their gaps are 17% wider. Those tests were made before starts that rearrange the film were added at −1. With about twice the starts, that form's energy then stayed within 0.05 eV at 11 of 16 sites, fell at two, by up to 0.7 eV (about half of r²SCAN's gap), and rose at three, by up to 0.5. In cells eight times as large, 20 forms with two electrons trapped beside one H were relaxed again too. Five of the nine whose filled level lay over r²SCAN's conduction edge or within 0.3 eV of it gave them to the band, but none of 11 deeper ones. With their electrons kept, their levels moved by 0.05 eV (root mean square; 3% of r²SCAN's gap). ", "lab_check": "We found no measured thermodynamic level or formation energy of this defect in an amorphous film, so those and their trends with composition are unchecked. In crystalline ZnO, r²SCAN makes H on an O site a shallow donor, as is observed. Five of hydrogen's harmonic wavenumbers in crystalline ZnO and In₂O₃ were 5.3% from measured ones in r²SCAN (root mean square, with the stretches' anharmonicity taken out), which just misses our bar of 5%. This defect's two were 8% low and 5% high. HSE06's gap of amorphous InGaZnO₄ is 21% under measured ones, and DD-PBE0's and HISS's are 8 to 9% over.", "cell": {"atoms": "In72 O108", "side_Å": 13.45, "film's_density_g/cm³": 6.77}, "site": "cell 6, site 162 (In4), an O that was chosen at random, apart from its cell's others", "that_O_in_the_perfect_film": {"its_metals_(and_how_many_O_each_has)": "In at 2.06 Å (5 O), In at 2.13 Å (6 O), In at 2.21 Å (5 O), In at 2.44 Å (6 O)", "Bader_charge_e": -1.27, "electron's_potential_energy_over_the_mean_at_O_eV": -0.27, "atoms_within_3.5_Å_xyz": "O 0.00 0.00 0.00; In 1.27 -0.73 -1.44; In -1.63 0.36 -1.33; In -1.08 -1.31 1.40; In 1.55 1.29 1.38; O 2.75 0.40 -0.26; O -2.45 -1.56 -0.34; O 0.86 -0.13 2.80; O -0.64 -0.85 -2.83; O 0.56 -2.56 1.57; O -2.33 2.05 -0.12; O -0.72 2.01 -2.40; O -2.10 0.20 2.43; O 0.00 2.31 2.27"}, "cell's_gap_eV": {"r²SCAN": 0.92, "HSE06": 1.88, "DD-PBE0": 2.5, "HISS": 2.83, "HSE06, relaxed": 1.95}, "calculated_static_permittivity_in_the_correction": 15.9, "charges": [{"charge": "+1", "starting_structures": "28", "hydrogen_is": "H on metal", "hydrogen": [{"nearest_O_Å": 2.761, "its_metals": "In at 1.83 Å (4 O), In at 2.13 Å (5 O), In at 2.39 Å (4 O)", "Bader_charge_e": -0.45}], "from_the_chosen_site_Å": 0.34, "film's_change": {"furthest_move": "O by 0.44 Å", "bonds_broken": "1 In–O", "bonds_made": "1 In–O"}, "atoms_within_3.5_Å_xyz": "H 0.00 0.00 0.00; In 1.31 -0.48 -1.17; In -1.66 0.45 -1.25; In -1.20 -1.25 1.64; O -2.40 -1.36 -0.14; O 2.70 0.68 0.07; O -0.61 -0.71 -2.66; O 0.61 -2.17 1.75; In 1.75 1.82 1.81; O -0.66 2.14 -2.17; O -2.44 1.99 -0.07; O 1.11 0.29 3.11; O -2.00 0.36 2.62; O -0.11 2.53 2.37", "H's_wavenumbers_cm⁻¹": [1372, 908, 622], "formation_energy_eV": {"r²SCAN": 2.72, "HSE06": 2.65, "DD-PBE0": 2.93, "HISS": 3.28, "HSE06, relaxed": 2.65}, "of_which_the_images'_correction_in_r²SCAN_eV": 0.08, "a_lower_form_one_hop_away": {"hop": "from H on metal to a hydroxyl", "barrier_in_r²SCAN_eV": 1.22, "formation_energy_eV": {"r²SCAN": 2.1, "HSE06": 2.08, "DD-PBE0": 2.36, "HISS": 3.01, "HSE06, relaxed": 2.05}}, "to_add_for_a_free_energy_eV": {"note": "Those two gases can't be in equilibrium together. In H₂, water sets a far lower potential for O, which wasn't calculated."}}, {"charge": "0", "starting_structures": "4, of which 3 gave electrons to the conduction band", "hydrogen_is": "H on metal", "hydrogen": [{"nearest_O_Å": 2.748, "its_metals": "In at 1.86 Å (4 O), In at 2.28 Å (4 O)", "Bader_charge_e": -0.43}], "trapped_electrons": {"of_the_highest_filled_level": "In with 3 O has 28% (and gains 0.50 e), In with 4 O has 7% (and gains 0.28 e)", "closest_of_those_metals": "In–In at 3.05 Å, against 3.10 in the perfect film"}, "from_the_chosen_site_Å": 0.61, "film's_change": {"furthest_move": "O by 2.82 Å", "move_over_0.5_Å": "10 O and 3 In", "bonds_broken": "9 In–O", "bonds_made": "6 In–O"}, "trapped_electrons'_Kohn–Sham_level_eV": {"r²SCAN": 0.18, "HSE06": -0.28, "DD-PBE0": -0.88, "HISS": -0.85, "HSE06, relaxed": -0.31}, "formation_energy_eV": {"r²SCAN": 4.22, "HSE06": 3.83, "DD-PBE0": 3.85, "HISS": 3.93, "HSE06, relaxed": 3.83}}, {"charge": "−1", "starting_structures": "94, of which 80 gave electrons to the conduction band, 1 went to another place or bonding and 2 trapped their charge elsewhere in the film", "hydrogen_is": "H on metal", "hydrogen": [{"nearest_O_Å": 2.514, "its_metals": "In at 1.93 Å (4 O), In at 1.99 Å (4 O)", "Bader_charge_e": -0.48}], "trapped_electrons": {"of_the_highest_filled_level": "In with 3 O has 23% (and gains 0.77 e), In with 4 O has 10% (and gains 0.44 e)", "closest_of_those_metals": "In–In at 2.78 Å, against 3.10 in the perfect film"}, "from_the_chosen_site_Å": 0.94, "film's_change": {"furthest_move": "O by 2.82 Å", "move_over_0.5_Å": "7 O and 2 In", "bonds_broken": "8 In–O", "bonds_made": "5 In–O"}, "atoms_within_3.5_Å_xyz": "H 0.00 0.00 0.00; In -0.83 -1.59 0.71; In -0.85 0.23 -1.79; O -1.65 -0.03 1.89; In 2.18 1.20 0.77; O 0.53 2.12 1.60; O -1.73 1.96 -0.73; O -1.79 -1.86 -1.13; O 0.97 -2.61 0.70; O 1.77 -0.11 2.39; In 1.62 -0.92 -2.33; O 3.07 0.13 -0.99; In -0.10 0.78 3.14; In -3.18 1.23 0.74", "H's_wavenumbers_cm⁻¹": [1132, 964, 693], "trapped_electrons'_Kohn–Sham_level_eV": {"r²SCAN": 0.19, "HSE06": -0.33, "DD-PBE0": -0.93, "HISS": -0.86}, "formation_energy_eV": {"r²SCAN": 4.78, "HSE06": 4.19, "DD-PBE0": 3.93, "HISS": 3.92}, "of_which_the_images'_correction_in_r²SCAN_eV": 0.05, "to_add_for_a_free_energy_eV": {"note": "Those two gases can't be in equilibrium together. In H₂, water sets a far lower potential for O, which wasn't calculated."}}], "level_(+1/−1)_from_the_conduction_edge_eV": {"r²SCAN": 1.03, "HSE06": 0.77, "DD-PBE0": 0.5, "HISS": 0.32}, "that_level_with_the_lower_forms_one_hop_away_eV": {"r²SCAN": 1.34, "HSE06": 1.06, "DD-PBE0": 0.78, "HISS": 0.45}, "stable_charge_at_the_conduction_edge,_before_any_hop": {"r²SCAN": "+1", "HSE06": "+1", "DD-PBE0": "+1", "HISS": "+1"}, "those_methods_agree_on_it": true, "formation_energy_of_this_site's_vacancy_with_no_H,_before_any_settling_elsewhere,_by_charge_eV": {"0": {"r²SCAN": 3.31, "HSE06": 3.09, "DD-PBE0": 3.1, "HISS": 3.59}}, "energy_of_filling_it_from_H₂,_for_each_H,_with_electrons_at_the_conduction_edge_eV": {"from charge 0 to +1": {"r²SCAN": -0.58, "HSE06": -0.44, "DD-PBE0": -0.17, "HISS": -0.3}}, "notes": ["At charge 0, in r²SCAN, HSE06 and relaxed HSE06, the highest filled level lies over the conduction edge or within 0.6 eV of it, so in a larger cell the band may take its electrons.", "At charge −1, in r²SCAN, the highest filled level lies over the conduction edge or within 0.3 eV of it, so in a larger cell the band may take its electrons.", "At charge −1, relaxing in HSE06 led to another structure, with a move of 0.6 Å, so that has no value."], "note_on_the_runs": "A run of rough relaxations has up to four, with the time of all and the steps of the longest.", "run_times": ["rough r²SCAN relaxations of a search, in our DFT code, 14 runs (180 atoms): 38 to 398 s each on 8 vCPUs (AMD EPYC).", "relaxations with a learned potential, and not DFT (180 atoms): 6 s on one shared H100.", "rough r²SCAN relaxations of a search, in our DFT code, 47 runs (180 atoms): 120 to 3,719 s each on 4 vCPUs (AMD EPYC, AMD EPYC 9755, Intel Xeon).", "r²SCAN relaxation and single point, in our DFT code, 6 runs (180 atoms): 312 to 843 s each on 8 vCPUs (AMD EPYC, AMD EPYC 9755, Intel Xeon).", "single points in HSE06, DD-PBE0, HISS, with the search for lower states, in our DFT code, 3 runs (180 atoms): 40 to 150 s each on one H100.", "HSE06 relaxation and single point, in our DFT code, 3 runs (180 atoms): 24 to 67 s each on one H100.", "single points in HSE06, DD-PBE0, HISS, with the search for lower states, in our DFT code, 2 runs (180 atoms): 45 to 61 s each on one H200.", "HSE06 relaxation and single point, in our DFT code, 2 runs (180 atoms): 21 to 27 s each on one H200.", "r²SCAN force constants by finite differences, in our DFT code, 3 runs (180 atoms): 316 to 352 s each on 8 vCPUs (AMD EPYC, AMD EPYC 9755).", "the molecule O₂ in each method, in our DFT code (2 atoms): 53 s on one H200.", "the molecule H₂ in each method, in our DFT code (2 atoms): 69 s on one H200.", "r²SCAN relaxation and single point, in our DFT code (180 atoms): 14 s on one H200.", "single points in r²SCAN, HSE06, DD-PBE0, HISS, with the search for lower states, in our DFT code (180 atoms): 143 s on one H200.", "single points in HSE06, with the search for lower states, in our DFT code (180 atoms): 47 s on one H200."]}